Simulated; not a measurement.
{"formula": "EuHfS3", "space_group": "Pnma", "property": "relaxed structure and formation energy", "method": {"name": "r²SCAN", "program": "dft", "known_error": "On compounds other than oxides and halides in our tests, it missed measured formation enthalpies by 0.06 eV per atom and volumes by 1.6% on average. Its competing phases and elements may have used any of our builds. Put on one zero, their energies agreed within 0.13 meV per atom in nine of ten, but about one magnetic run in fifty ended in another state."}, "notes": ["A learned potential took the relaxation's first steps, and DFT finished it. No distortion of lower symmetry was looked for, except any that an order of spins or orbitals brings, so the crystal may be unstable against one.", "The values with spin–orbit coupling rest on a further run, with no atom moved and the spins started along c. All the others leave it out.", "The hull is built from a list of measured and predicted phases of these elements, in the same method. Most of those were relaxed by a learned potential and then loosely by DFT, which in a few left the potential's cell as it was.", "In our tests the cohesive energies of 22 transition metals missed by 0.4 eV per atom on average, and a compound carries its elements' errors in proportion.", "A label such as S1 counts that element's sites, in the structure's order.", "Our list of phases has no other structure of this formula, so none was compared.", "r²SCAN can make the volume of a compound of divalent Eu 5% too small.", "With spin–orbit coupling a gap in r²SCAN is usually too narrow, so it needn't be nearer the real one than the gap without.", "r²SCAN can choose the wrong magnetic order, or give one to a crystal that really has none."], "values": {"formation_energy_eV_per_atom": -2.09, "energy_above_hull_meV_per_atom": 0, "cohesive_energy_eV_per_atom": 5.57, "band_gap_eV": 0.15, "gap_is_direct": true, "least_direct_gap_eV": 0.15, "density_g_per_cm3": 6.28, "volume_Å3_per_atom": 22.58, "magnetic_order": "antiferromagnetic", "kind_of_order_is_decided_in_this_method": true, "net_moment_μB_per_formula_unit": 0.0, "formation_energy_with_spin_orbit_eV_per_atom": -2.09, "band_gap_with_spin_orbit_eV": 0.0, "dimensions_of_bonding": 3, "is_polar": false, "nearest_neighbours_Å": {"Hf–S": 2.52, "Eu–S": 2.89}, "neighbours": {"Eu": "8 S at 2.89 to 3.35 Å [1 more S at 3.90 Å]", "Hf": "6 S (2 at 2.52, 2 at 2.54 and 2 at 2.55 Å) [HfS₆ octahedron]", "S1": "2 Hf at 2.52 Å (146° apart) and 2 Eu at 2.89 and 2.90 Å", "S2": "2 Hf at 2.54 and 2.55 Å (144° apart) and 3 Eu (1 at 2.94, 1 at 3.07 and 1 at 3.35 Å)"}, "shortest_distances_of_other_pairs_Å": {"Eu–Hf": 3.78}, "lowest_mixture_of_other_formulas": [{"formula": "Eu5Hf3S12", "space_group": "P-62m", "share_of_atoms": 0.571, "formation_energy_eV_per_atom": -2.137, "structure_is_by_analogy": true}, {"formula": "EuHf4S8", "space_group": "R-3m", "share_of_atoms": 0.371, "formation_energy_eV_per_atom": -1.916, "structure_is_by_analogy": true}, {"formula": "EuS", "space_group": "Fm-3m", "share_of_atoms": 0.057, "formation_energy_eV_per_atom": -2.456, "structure_is_from": "the Materials Project"}], "energy_above_that_mixture_meV_per_atom": -17}, "structure": {"cell": {"a": 7.09, "b": 9.639, "c": 6.607}, "sites": [["Eu", "4c", 0.0901, 0.25, 0.469], ["Hf", "4a", 0, 0, 0], ["S", "4c", 0.4768, 0.25, 0.6089], ["S", "8d", 0.1933, 0.5543, 0.6859]], "relaxed_in": "r²SCAN", "before_relaxation": {"source": "a calculated one from the Materials Project", "space_group": "Pnma", "cell": {"a": 7.079, "b": 9.642, "c": 6.607}, "sites": [["Eu", "4c", 0.0892, 0.25, 0.4689], ["Hf", "4a", 0, 0, 0], ["S", "4c", 0.4787, 0.25, 0.6063], ["S", "8d", 0.1934, 0.553, 0.6862]]}}, "notes_on_the_results": {"notes": ["Through its 8 S, Eu shares faces with 2 Hf, edges with 4 Eu and 4 Hf, and corners with 6 Eu and 2 Hf. Through its 6 S, Hf shares faces with 2 Eu, edges with 4 Eu, and corners with 2 Eu and 6 Hf (Hf–S–Hf 144 to 146°).", "The formation energy is relative to distorted bcc Eu (antiferromagnetic in r²SCAN), hcp Hf and orthorhombic S₈.", "The relaxed crystal is itself among the listed phases, one from the Materials Project, and the Materials Project or the COD lists a sample in its space group.", "The band gap is direct, at Γ. The valence bands are as high at the zone-boundary point k = (0, 0.5, 0), to within 0.01 eV. r²SCAN puts europium's filled 4f states too high, so the real gap may be much wider than r²SCAN's. Here k is in the reciprocal axes of the conventional cell.", "With spin–orbit coupling any gap is at most 0.03 eV."]}, "run_times": {"relaxation_and_ground_state": ["r²SCAN single point (20 atoms, 24 k-points, spin-polarised): 39 s on 4 vCPUs (Intel Xeon 6975P-C).", "r²SCAN single point, 20 runs (spin-polarised): from 20 s (20 atoms, 96 k-points, light settings) to 1.8 min (40 atoms, 4×4×4 k-mesh, light settings) on 16 vCPUs (AMD EPYC), summing to 14 min.", "r²SCAN relaxation (20 atoms, 96 k-points, spin-polarised, 6 steps): 5 s on one H100 GPU.", "r²SCAN single point with band energies, 2 runs (20 atoms, 96 k-points, spin-polarised): 3.9 min (bands at 41 k-points) and 4.8 min (bands at 73 k-points) on 4 vCPUs (Intel Xeon).", "r²SCAN single point with band energies (20 atoms, 36 k-points, bands at 13 k-points, spin-polarised): 24 s on 16 vCPUs (AMD EPYC).", "r²SCAN+SOC single point with band energies (20 atoms, 36 k-points, bands at 13 k-points): 25 s on one H100 GPU.", "Together these used 4.6 vCPU-hours and 30 s of an H100."]}}